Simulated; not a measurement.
{"formula": "Mg2GeS4", "space_group": "I-42m", "property": "lattice thermal conductivity", "of": {"temperature_K": 300}, "method": {"name": "the phonons' Boltzmann equation with three-phonon, four-phonon and isotope scattering, and wave-like tunnelling between branches, on forces from r²SCAN", "program": "The DFT code, phono3py 4.13 and FourPhonon 1.3, with our own scripts for the force constants", "known_error": "In our test of r²SCAN near 300 K on 44 crystals that are bonded in three dimensions, it lay typically 13% above single crystals' measured values and 50% above polycrystals', and one in ten was off by a factor of 2."}, "notes": ["The crystal is taken as perfectly ordered, and any mixing of its elements on one kind of site, as in a solid solution, would usually lower the conductivity, and greatly if their masses differ widely.", "The conductivity is a mean over directions, for the perfect lattice as it is at 0 K, whether or not that survives to this temperature.", "The force constants were fitted to the forces in 148 randomly displaced supercells, with Born charges found by perturbation theory with r²SCAN.", "The strongest bonds set the cubic forces' share, which says little of a loosely held atom.", "The carriers' medians are weighted by the heat that each mode carries, and that of the free path needn't be the product of the other two. These medians follow whichever modes still carry the heat, so more scattering can raise them.", "Branches are counted from the lowest at each wavevector.", "The phonons' mesh has 1,694 wavevectors, and a listed mode's share of the heat is that of all its equivalent wavevectors together. The modes nearest Γ also stand for the longer waves that the mesh misses, so their shares, and those of the lowest frequencies, depend on the mesh.", "Tunnelling between branches is in the conductivity, and is left out of the shares of the heat and of the medians.", "Wavevectors q are in the reciprocal axes of the conventional cell.", "The remaining notes are on the crystal's structure and ground state.", "The gap in r²SCAN is typically 20 to 30% too narrow, by our tests."], "caution": "The crystal's structure or ground state is in some doubt; see the notes after the results.", "structure": {"cell": {"a": 5.933, "c": 9.574}, "sites": [["Mg", "4d", 0, 0.5, 0.25], ["Ge", "2a", 0, 0, 0], ["S", "8i", 0.2275, 0.2275, 0.1175]], "relaxed_in": "r²SCAN", "starting_structure": "a calculated one from the Alexandria database"}, "values": {"conductivity_W_per_m_K": 6.7, "conductivity_by_axis_W_per_m_K": {"a": 6.0, "b": 6.0, "c": 8.2}, "isotopically_pure_conductivity_W_per_m_K": 6.8, "conductivity_in_100_nm_grains_W_per_m_K": 4.2, "conductivity_by_axis_within_one_100_nm_grain_W_per_m_K": {"a": 3.8, "b": 3.8, "c": 5.1}, "frequency_below_which_heat_is_carried_in_100_nm_grains_cm-1": {"50%": 65, "90%": 206}, "percent_of_heat_by_the_lowest_three_branches_in_100_nm_grains": 68, "lattice_thermal_diffusivity_mm2_per_s": 4.5, "isochoric_heat_capacity_MJ_per_m3_K": 1.51, "heat_carriers": {"median_free_path_nm": 45, "median_speed_km_per_s": 2.5, "median_lifetime_ps": 17, "percent_of_heat_capacity_that_carries_half_the_heat": 1.9}, "frequency_below_which_heat_is_carried_cm-1": {"50%": 52, "90%": 150}, "percent_of_heat_by_frequency_cm-1": {"0 to 25": 19, "25 to 50": 29, "50 to 75": 26, "75 to 100": 5, "100 to 125": 5, "125 to 150": 5, "150 to 175": 3, "175 to 200": 0, "200 to 225": 1, "225 to 250": 1, "over 250": 4}, "percent_of_heat_by_branch": {"1": 29, "2": 30, "3": 20, "4": 1, "5": 2, "6": 5, "7 to 21": 13}, "modes_that_carry_the_most_heat": [{"branch": 3, "at": "q = (1/11, 0, 1/7)", "equivalent_wavevectors": 8, "frequency_cm-1": 36, "speed_km_per_s": 4.8, "lifetime_ps": 46, "percent_of_heat": 2.9}, {"branch": 3, "at": "q = (1/11, 0, 0)", "equivalent_wavevectors": 4, "frequency_cm-1": 24, "speed_km_per_s": 4.6, "lifetime_ps": 79, "percent_of_heat": 2.7}, {"branch": 2, "at": "q = (1/11, 0, 0)", "equivalent_wavevectors": 4, "frequency_cm-1": 15, "speed_km_per_s": 3.0, "lifetime_ps": 170, "percent_of_heat": 2.5}, {"branch": 2, "at": "q = (1/11, 0, 1/7)", "equivalent_wavevectors": 8, "frequency_cm-1": 22, "speed_km_per_s": 3.1, "lifetime_ps": 85, "percent_of_heat": 2.3}, {"branch": 3, "at": "q = (0, 0, 1/7)", "equivalent_wavevectors": 2, "frequency_cm-1": 21, "speed_km_per_s": 4.1, "lifetime_ps": 120, "percent_of_heat": 1.6}, {"branch": 3, "at": "q = (1/11, 1/11, 1/7)", "equivalent_wavevectors": 8, "frequency_cm-1": 45, "speed_km_per_s": 4.6, "lifetime_ps": 30, "percent_of_heat": 1.5}, {"branch": 1, "at": "q = (2/11, 1/11, 1/7)", "equivalent_wavevectors": 16, "frequency_cm-1": 29, "speed_km_per_s": 2.9, "lifetime_ps": 43, "percent_of_heat": 1.5}, {"branch": 1, "at": "q = (0, 0, 1/7)", "equivalent_wavevectors": 2, "frequency_cm-1": 16, "speed_km_per_s": 3.1, "lifetime_ps": 180, "percent_of_heat": 1.4}], "heat_capacity_weighted_anharmonic_linewidth_percent_of_frequency": 1.3, "cubic_forces_at_classical_thermal_displacements_percent_of_harmonic": 18, "four_phonon_percent_of_heat_carrying_phonons_scattering": 10, "tunnelling_percent_of_conductivity": 2}, "ground_state": {"method": "r²SCAN", "program": "dft", "energy_above_hull_meV_per_atom": 58, "magnetic_order": "none"}, "notes_on_the_results": {"notes": ["The conductivity would be 11% higher without four-phonon scattering, and 1% higher in the relaxation-time approximation.", "Our own correction for the longest sound waves, which phono3py's mesh samples poorly, gives 9% of the conductivity.", "The grains' walls are taken to scatter every phonon. The conductivity in grains includes 0.14 W/(m K) of tunnelling, which was calculated again with the walls' scattering added to the modes' widths. The values by axis within one grain include tunnelling.", "By the fitted force constants, the lowest optical mode at Γ is 104 cm⁻¹, with 80% of its kinetic energy on S and 18% on Mg; and the lowest mode of the waves that double the cell, at q = (1/2, 0, 1/2), is 48 cm⁻¹, with 46% of its kinetic energy on S, 32% on Ge and 22% on Mg. A mode can be low because its atoms are heavy, so these shares needn't show which atom is held most loosely.", "A separate calculation of its harmonic spectrum, by frozen waves, found no imaginary mode at its own wavevectors.", "The remaining notes are on the crystal's structure and ground state.", "The crystal lies 58 meV per atom above another structure of this formula, one from the Materials Project in space group Pnma."]}, "run_times": {"this_property": ["Drawing of randomly displaced supercells: 1 s on 4 vCPUs (AMD EPYC).", "r²SCAN single point, 132 runs: from 6 s (21 atoms, 12 k-points) to 38 s (35 atoms, 9 k-points) on 4 vCPUs, summing to 40 min.", "r²SCAN single point, 20 runs: from 5 s (21 atoms, 32 k-points) to 36 s (35 atoms, 12 k-points) on 16 vCPUs, summing to 3.5 min.", "r²SCAN DFPT permittivity and Born charges with their ground state (7 atoms, 75 k-points, further k-points of its own for the field's response): 13 s on 4 vCPUs (Intel Xeon).", "phono3py and FourPhonon, phonon Boltzmann transport with three-phonon scattering and randomly sampled four-phonon processes, after a fit of force constants to given forces (7 atoms, 1,694 three-phonon q-points): 3.1 min on 16 vCPUs (Intel Xeon).", "Together these used 4.5 vCPU-hours."]}}